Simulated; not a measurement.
{"formula": "GaPSe2S2", "space_group": "P222", "property": "Bader charges", "method": {"name": "r²SCAN+rVV10, with Bader's analysis of the density", "program": "our DFT code", "known_error": "In our tests on over 100 crystals, our DFT code's and VASP's mean charges of an element differed by 0.01 e in the median, and by about 0.3 e at most, in perchlorates, where our DFT code's match a calculation with all the electrons."}, "notes": ["Sites are numbered by element in the order of the structure's list, and are given only where an element's atoms differ by 0.05 e or more.", "A Bader charge is not an oxidation state: in a salt it's usually smaller, and in an alloy it also counts how the atoms share the space.", "Our own script averages the atoms' charges, and gives any maximum of the density on a bond between two like atoms of a non-metal or metalloid to those atoms.", "The remaining notes are on the crystal's structure and ground state.", "The gap in r²SCAN+rVV10 is typically 20 to 30% too narrow, by our tests."], "values": {"mean_charges_e": {"Ga": 1.22, "P": 0.97, "Se": -0.4, "S": -0.69}, "charges_of_unlike_sites_e": {"Ga1": 1.32, "Ga2": 1.12, "P1": 1.41, "P2": 0.54}, "mean_basin_volumes_Å3": {"Ga": 13.4, "P": 12.9, "Se": 34.7, "S": 31.9}}, "structure": {"cell": {"a": 5.777, "b": 6.03, "c": 9.221}, "sites": [["Ga", "1a", 0, 0, 0], ["Ga", "1f", 0.5, 0, 0.5], ["P", "1b", 0.5, 0, 0], ["P", "1h", 0.5, 0.5, 0.5], ["Se", "4u", 0.2748, 0.2729, 0.3729], ["S", "4u", 0.2764, 0.1969, 0.8806]], "relaxed_in": "r²SCAN+rVV10", "starting_structure": "a calculated one, made by putting other elements into a structure from the Materials Project or the Crystallography Open Database and relaxing it with the learned potential PET-OMat"}, "ground_state": {"method": "r²SCAN+rVV10", "program": "our DFT code", "energy_above_hull_meV_per_atom": 54, "magnetic_order": "none"}, "run_times": {"this_property": ["Our DFT code, r²SCAN+rVV10 single point with Bader charges (12 atoms, 120 k-points): 41 s on 4 vCPUs (AMD EPYC)."]}}